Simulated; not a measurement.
{"formula": "Ba5Sn2", "space_group": "Ibam", "property": "Bader charges", "method": {"name": "r²SCAN, with Bader's analysis of the density", "program": "our DFT code", "known_error": "In our tests on over 100 crystals, our DFT code's and VASP's mean charges of an element differed by 0.01 e in the median, and by about 0.3 e at most, in perchlorates, where our DFT code's match a calculation with all the electrons."}, "notes": ["Sites are numbered by element in the order of the structure's list, and are given only where an element's atoms differ by 0.05 e or more.", "A Bader charge is not an oxidation state: in a salt it's usually smaller, and in an alloy it also counts how the atoms share the space.", "Our own script averages the atoms' charges, and gives any maximum of the density on a bond between two like atoms of a non-metal or metalloid to those atoms.", "Electrons between the atoms, as in an electride, count as an atom's unless the density has a maximum there.", "The values leave out spin–orbit coupling."], "caution": "The crystal's structure or ground state is in some doubt; see the notes after the results.", "structure": {"cell": {"a": 9.454, "b": 17.031, "c": 7.716}, "sites": [["Ba", "4a", 0, 0, 0.25], ["Ba", "8g", 0, 0.2286, 0.25], ["Ba", "8j", 0.1517, 0.4207, 0], ["Sn", "8j", 0.2232, 0.6272, 0]], "relaxed_in": "r²SCAN", "starting_structure": "a calculated one from the Alexandria database"}, "values": {"mean_charges_e": {"Ba": 0.88, "Sn": -2.21}, "charges_of_unlike_sites_e": {"Ba1": 0.82, "Ba2": 0.97, "Ba3": 0.82}, "mean_basin_volumes_Å3": {"Ba": 37.1, "Sn": 62.5}}, "ground_state": {"method": "r²SCAN", "program": "our DFT code", "energy_above_hull_meV_per_atom": 61, "magnetic_order": "antiferromagnetic"}, "notes_on_the_results": {"notes": ["The remaining notes are on the crystal's structure and ground state.", "Another structure of this formula, one from Alexandria in space group C2/c, lies 8 meV per atom below the crystal.", "DFT often gives a metal weak moments that the real one lacks, so this one's may not be real."]}, "run_times": {"this_property": ["Our DFT code, r²SCAN single point with Bader charges (28 atoms, 80 k-points, spin-polarised): 3.5 min on 16 vCPUs (Intel Xeon)."]}}